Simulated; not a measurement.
{"formula": "C2H7AgN6O", "space_group": "P2_1/c", "property": "refractive index and optical absorption", "method": {"name": "r²SCAN+rVV10 by independent particles, moved to HSE06's gap, without excitons, local fields, phonons or spin–orbit coupling", "program": "dft", "known_error": "In our tests on 54 crystals with direct gaps over 1.2 eV, it missed the refractive index measured below the gap by 3% on average, while Abbe numbers were about a quarter too high, and absorption near the edge was often only half the measured."}, "notes": ["Local fields would lower the index and the absorption most for light polarised perpendicular to its chains.", "The remaining notes are on the crystal's structure and ground state.", "r²SCAN+rVV10 puts Cu's and Ag's filled d levels too high, so such a compound's gap is typically 0.6 to 1.1 eV too narrow, and can close."], "values": {"refractive_index_at_long_wavelengths": 1.76, "electronic_permittivity": 3.11, "refractive_index_at_589_nm": 1.8, "refractive_index_at_589_nm_by_polarisation": {"at 12° from c": 1.64, "along b": 1.85, "at 27° from a": 1.88}, "birefringence_at_long_wavelengths": 0.223, "birefringence_at_589_nm": 0.238, "abbe_number": 35, "onset_of_direct_absorption_at_1_per_μm_eV": 4.52, "onset_above_band_gap_eV": 0.0, "onset_of_direct_absorption_at_10_per_μm_eV": 4.83, "direct_absorption_at_589_nm_per_μm": 0, "efficiency_of_an_ideal_solar_cell_0.5_μm_thick_by_direct_absorption_percent": 0.0}, "structure": {"cell": {"a": 6.242, "b": 15.451, "c": 6.458, "beta": 104.98}, "sites": [["Ag", "4e", 0.0548, 0.2423, 0.1246], ["C", "4e", 0.4002, 0.0915, 0.8222], ["C", "4e", 0.4327, 0.7368, 0.6157], ["O", "4e", 0.0951, 0.0095, 0.3067], ["N", "4e", 0.2038, 0.6168, 0.505], ["N", "4e", 0.2618, 0.7087, 0.0422], ["N", "4e", 0.3463, 0.6283, 0.0768], ["N", "4e", 0.3812, 0.217, 0.3065], ["N", "4e", 0.4132, 0.65, 0.6118], ["N", "4e", 0.4443, 0.1329, 0.334], ["H", "4e", 0.1515, 0.5296, 0.9267], ["H", "4e", 0.1565, 0.5722, 0.6026], ["H", "4e", 0.2159, 0.0509, 0.3159], ["H", "4e", 0.2113, 0.5866, 0.3666], ["H", "4e", 0.2699, 0.1214, 0.6964], ["H", "4e", 0.3309, 0.074, 0.956], ["H", "4e", 0.4563, 0.0333, 0.7561]], "relaxed_in": "r²SCAN+rVV10", "starting_structure": "a measured one from the Crystallography Open Database"}, "ground_state": {"method": "r²SCAN+rVV10", "program": "dft", "energy_above_hull_meV_per_atom": 274, "magnetic_order": "none"}, "notes_on_the_results": {"notes": ["Every transition is moved up by 1.21 eV, which makes the least direct gap 4.52 eV, as in HSE06. That is also its band gap.", "The transition across r²SCAN+rVV10's least direct gap, at Γ, is weak: its Kane energy 2|p|²/m is 0.41 eV, as a mean over polarisations. Several states lie at each end, and the Kane energy is summed over those at one end. The first transition at that point whose mean Kane energy is 1 eV or more lies 0.28 eV higher.", "Some polarisation reaches 1 per μm at 4.52 eV, and at 5.04 eV all of them do, a spread of 0.52 eV. The first polarisation lies at 17° from c and the last along b, 90° apart.", "Up to 12 eV, the mean ε₂, smoothed by 0.1 eV, has peaks of 1.4 at 5.4 eV, 4.2 at 7.1 eV and 3.6 at 8.6 eV.", "The onsets share the error of HSE06's gap. In our tests on crystals other than halides to which it gave 4 to 6 eV, HSE06 missed 14 measured band gaps by 0.4 eV on average, nearly always too narrow, and 28 edges of absorption by as much, either way.", "The remaining notes are on the crystal's structure and ground state.", "Its volume ends 7% smaller than in the measured structure from which it began. The calculation leaves out thermal and zero-point expansion."]}, "run_times": {"this_property": ["HSE06 single point with band energies (68 atoms, 10 k-points, bands at 6 k-points): 40 s on 16 vCPUs (AMD EPYC).", "r²SCAN+rVV10 single point with independent-particle optics (68 atoms, 30 k-points, 294 bands, k·p interpolation between the k-points): 68 s on 16 vCPUs (AMD EPYC).", "r²SCAN+rVV10 single point with independent-particle optics (68 atoms, 30 k-points, 1 k-point for the optics, 92 empty bands): 33 s on 16 vCPUs (AMD EPYC).", "Together these used 38 vCPU-minutes."]}}